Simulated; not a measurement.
{"series": "infrared bands: addition to dangling bonds, as the site's atoms change (reaction: SiH₂(g) → SiH₂*; crystal: Si; face: (001)-2×1; cover of the other sites: none; site: the two atoms of one dimer)", "what_changes": "the site's atoms", "about": "These values are gathered from the members' own records, and the series may have further members that aren't given here. A pair of members is compared in the methods that have both. The methods disagree on it if two put it in opposite orders, each by more than any stated margin, and it's otherwise too close to tell if one is within that margin. Signs are counted likewise. A percentage is null where the mean size is within the margin. Agreement between methods doesn't show that they're right.", "quantities": [{"quantity": "the harmonic wavenumber of the mean M–H stretch of MH₂, after the step, in cm⁻¹", "methods_and_checks": ["Plane-wave PAW DFT on slabs in VASP 6.6.1, with each method's force constants at its own minimum, for the atoms around the named group alone. In the quantity's name, M stands for an added group's central atom, A for one of the face's own atoms other than C, N, O or a chalcogen, and Hal for a halogen. A mean is over r²SCAN+rVV10's modes of that motion, by our code's assignment, whatever their phase or intensity, so neither it nor a highest mode need be where a member's band peaks. The other methods' modes are matched to those. Anharmonicity, which these values lack, lowers a stretch of H by about 4%, or more if it's hydrogen-bonded. Against 31 measured bands of groups on semiconductors, r²SCAN+rVV10's wavenumbers (with anharmonicity for stretches of H, and otherwise harmonic) are a median 0.6% off, or 12 cm⁻¹, with 12 too high. 30 are within 6%, and the worst is 7% off. Of 23 differences of 20 cm⁻¹ or more between like bands, 23 have the right sign, and their median error is 30%. That passed our marks, which were a median of 2.5%, nine in ten within 6%, four signs in five, and differences to 50%."], "members": [{"member": "at the two atoms of one dimer (bare Ge and bare Ge)", "note": "Here it's the mean Si–H stretch of SiH₂ on two Ge.", "r²SCAN+rVV10": 2221.0, "PBEsol": 2142.0}, {"member": "at the two atoms of one dimer (bare Si and bare Si)", "note": "Here it's the mean Si–H stretch of SiH₂ on two Si.", "r²SCAN+rVV10": 2212.0, "rev-vdW-DF2": 2136.0, "PBEsol": 2136.0}], "agreement": {"margin": 10.0, "all methods": {"on_each_member's_sign": {"agree": 2, "disagree": 0}, "on_each_pair's_order": {"agree": 0, "disagree": 0, "too_close_to_tell": 1}}, "PBEsol against r²SCAN+rVV10": {"on_each_member's_sign": {"agree": 2, "disagree": 0}, "on_each_pair's_order": {"agree": 0, "disagree": 0, "too_close_to_tell": 1}, "mean_difference": -77.5, "mean_absolute_difference_as_percent_of_the_mean_size": 3.5, "mean_absolute_difference_in_changes_between_members_as_percent_of_their_mean_size": null}}}, {"quantity": "the harmonic wavenumber of the mean scissor of MH₂, after the step, in cm⁻¹", "methods_and_checks": ["Plane-wave PAW DFT on slabs in VASP 6.6.1, with each method's force constants at its own minimum, for the atoms around the named group alone. In the quantity's name, M stands for an added group's central atom, A for one of the face's own atoms other than C, N, O or a chalcogen, and Hal for a halogen. A mean is over r²SCAN+rVV10's modes of that motion, by our code's assignment, whatever their phase or intensity, so neither it nor a highest mode need be where a member's band peaks. The other methods' modes are matched to those. Anharmonicity, which these values lack, lowers a stretch of H by about 4%, or more if it's hydrogen-bonded. Against 31 measured bands of groups on semiconductors, r²SCAN+rVV10's wavenumbers (with anharmonicity for stretches of H, and otherwise harmonic) are a median 0.6% off, or 12 cm⁻¹, with 12 too high. 30 are within 6%, and the worst is 7% off. Of 23 differences of 20 cm⁻¹ or more between like bands, 23 have the right sign, and their median error is 30%. That passed our marks, which were a median of 2.5%, nine in ten within 6%, four signs in five, and differences to 50%."], "members": [{"member": "at the two atoms of one dimer (bare Ge and bare Ge)", "note": "Here it's the mean scissor of SiH₂ on two Ge.", "r²SCAN+rVV10": 882.0, "PBEsol": 830.0}, {"member": "at the two atoms of one dimer (bare Si and bare Si)", "note": "Here it's the mean scissor of SiH₂ on two Si.", "r²SCAN+rVV10": 880.0, "rev-vdW-DF2": 850.0, "PBEsol": 829.0}], "agreement": {"margin": 10.0, "all methods": {"on_each_member's_sign": {"agree": 2, "disagree": 0}, "on_each_pair's_order": {"agree": 0, "disagree": 0, "too_close_to_tell": 1}}, "PBEsol against r²SCAN+rVV10": {"on_each_member's_sign": {"agree": 2, "disagree": 0}, "on_each_pair's_order": {"agree": 0, "disagree": 0, "too_close_to_tell": 1}, "mean_difference": -51.5, "mean_absolute_difference_as_percent_of_the_mean_size": 5.8, "mean_absolute_difference_in_changes_between_members_as_percent_of_their_mean_size": null}}}]}